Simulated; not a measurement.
{"series": "Crystals in Ccce with 8 Sn and 2 X in the primitive cell: Hall coefficients", "what_changes": "the element X, and at times its site or the structure's type", "about": "These values are gathered from the members' own records, and the series may have further members that aren't given here. A pair of members is compared in the methods that have both. The methods disagree on it if two put it in opposite orders, each by more than any stated margin, and it's otherwise too close to tell if one is within that margin. Signs are counted likewise. A percentage is null where the mean size is within the margin. Agreement between methods doesn't show that they're right.", "quantities": [{"quantity": "the mean weak-field Hall coefficient at 295 K, for equal mean free paths, in 1e-10 m³/C", "methods_and_checks": ["Plane-wave PAW DFT, on perfect crystals at zero pressure, some of which may really be disordered, or stable only at another pressure or temperature. The main method is r²SCAN. Every method takes the main one's 0 K lattice. The transport is semiclassical, and the scattering isn't calculated: all states are assumed to have equal paths. The mean is a third of the Hall tensor's trace, and is negative for electrons. Our Hall coefficients missed their lab check, which was fixed beforehand for equal paths. In 15 nonmagnetic compounds at room temperature, two of them silicides and none an aluminide, the main method's differed from the measured ones by a median 59%, with one sign wrong, and 5 of 14 elements' signs were wrong too. For equal times the compounds' differed by 57%, with no sign wrong. With the phonons' own scattering they differed by 39%, with no sign wrong, in the 14 that gave a value. Most of the measurements are of films or were read off figures, and three doubtful ones were left out. Other studies of three of our worst misses, which we looked for only afterwards, differ from those used by up to tenfold and lie nearer to ours, so these figures may overstate our errors up to twofold."], "members": [{"member": "PdSn4 (Ccce)", "note": "The mean Hall coefficient's sign depends on the scattering: r²SCAN's for equal paths is the opposite of that for equal times, and so may be wrong. In r²SCAN its bands' parts of the mean Hall coefficient for equal paths nearly cancel, so unequal scattering could change even its sign.", "r²SCAN": -0.871, "PBEsol": -0.898, "LAK": -0.659, "HSE06": -0.681, "r²SCAN with spin–orbit coupling": -0.839}, {"member": "IrSn4 (Ccce)", "note": "In HSE06 the program warned of a possible lower state, with a gap or unpaired spins, though true metals can get that warning too. None was searched for.", "r²SCAN": 5.27, "PBEsol": 4.71, "LAK": 6.17, "HSE06": 5.1, "r²SCAN with spin–orbit coupling": 3.24}, {"member": "PtSn4 (Ccce)", "note": "For a field along at least one axis, the Hall coefficient's sign depends on the scattering. In r²SCAN its bands' parts of the mean Hall coefficient for equal paths nearly cancel, so unequal scattering could change even its sign.", "r²SCAN": 2.52, "PBEsol": 1.28, "LAK": 5.33, "HSE06": 2.74, "r²SCAN with spin–orbit coupling": 3.48}, {"member": "AuSn4 (Ccce)", "note": "In HSE06 the program warned of a possible lower state, with a gap or unpaired spins, though true metals can get that warning too. None was searched for. In r²SCAN its bands' parts of the mean Hall coefficient for equal paths nearly cancel, so unequal scattering could change even its sign.", "r²SCAN": -0.368, "PBEsol": 0.481, "LAK": -0.935, "HSE06": -0.365, "r²SCAN with spin–orbit coupling": -0.887}], "agreement": {"margin": 0.05, "all methods": {"on_each_member's_sign": {"agree": 3, "disagree": 1}, "on_each_pair's_order": {"agree": 4, "disagree": 2}}, "PBEsol against r²SCAN": {"on_each_member's_sign": {"agree": 3, "disagree": 1}, "on_each_pair's_order": {"agree": 6, "disagree": 0}, "mean_difference": -0.244, "mean_absolute_difference_as_percent_of_the_mean_size": 29.6, "mean_absolute_difference_in_changes_between_members_as_percent_of_their_mean_size": 31.9}, "LAK against r²SCAN": {"on_each_member's_sign": {"agree": 4, "disagree": 0}, "on_each_pair's_order": {"agree": 5, "disagree": 1}, "mean_difference": 0.839, "mean_absolute_difference_as_percent_of_the_mean_size": 49.7, "mean_absolute_difference_in_changes_between_members_as_percent_of_their_mean_size": 50.8}, "HSE06 against r²SCAN": {"on_each_member's_sign": {"agree": 4, "disagree": 0}, "on_each_pair's_order": {"agree": 6, "disagree": 0}, "mean_difference": 0.0608, "mean_absolute_difference_as_percent_of_the_mean_size": 6.5, "mean_absolute_difference_in_changes_between_members_as_percent_of_their_mean_size": 6.4}, "r²SCAN with spin–orbit coupling against r²SCAN": {"on_each_member's_sign": {"agree": 4, "disagree": 0}, "on_each_pair's_order": {"agree": 4, "disagree": 1, "too_close_to_tell": 1}, "mean_difference": -0.389, "mean_absolute_difference_as_percent_of_the_mean_size": 39.2, "mean_absolute_difference_in_changes_between_members_as_percent_of_their_mean_size": 44.7}}}, {"quantity": "the mean weak-field Hall coefficient at 295 K, for equal relaxation times, in 1e-10 m³/C", "methods_and_checks": ["Plane-wave PAW DFT, on perfect crystals at zero pressure, some of which may really be disordered, or stable only at another pressure or temperature. The main method is r²SCAN. Every method takes the main one's 0 K lattice. The transport is semiclassical, and the scattering isn't calculated: all states are assumed to have equal times. The mean is a third of the Hall tensor's trace, and is negative for electrons. Our Hall coefficients missed their lab check, which was fixed beforehand for equal paths. In 15 nonmagnetic compounds at room temperature, two of them silicides and none an aluminide, the main method's differed from the measured ones by a median 59%, with one sign wrong, and 5 of 14 elements' signs were wrong too. For equal times the compounds' differed by 57%, with no sign wrong. With the phonons' own scattering they differed by 39%, with no sign wrong, in the 14 that gave a value. Most of the measurements are of films or were read off figures, and three doubtful ones were left out. Other studies of three of our worst misses, which we looked for only afterwards, differ from those used by up to tenfold and lie nearer to ours, so these figures may overstate our errors up to twofold."], "members": [{"member": "PdSn4 (Ccce)", "note": "The mean Hall coefficient's sign depends on the scattering: r²SCAN's for equal paths is the opposite of that for equal times, and so may be wrong. In r²SCAN its bands' parts of the mean Hall coefficient for equal paths nearly cancel, so unequal scattering could change even its sign.", "r²SCAN": 1.57, "PBEsol": 1.12, "LAK": 2.07, "HSE06": 1.64, "r²SCAN with spin–orbit coupling": 2.54}, {"member": "IrSn4 (Ccce)", "note": "In HSE06 the program warned of a possible lower state, with a gap or unpaired spins, though true metals can get that warning too. None was searched for.", "r²SCAN": 5.1, "PBEsol": 5.36, "LAK": 5.13, "HSE06": 4.47, "r²SCAN with spin–orbit coupling": 3.54}, {"member": "PtSn4 (Ccce)", "note": "For a field along at least one axis, the Hall coefficient's sign depends on the scattering. In r²SCAN its bands' parts of the mean Hall coefficient for equal paths nearly cancel, so unequal scattering could change even its sign.", "r²SCAN": 7.61, "PBEsol": 5.21, "LAK": 10.2, "HSE06": 8.72, "r²SCAN with spin–orbit coupling": 8.35}, {"member": "AuSn4 (Ccce)", "note": "In HSE06 the program warned of a possible lower state, with a gap or unpaired spins, though true metals can get that warning too. None was searched for. In r²SCAN its bands' parts of the mean Hall coefficient for equal paths nearly cancel, so unequal scattering could change even its sign.", "r²SCAN": -0.227, "PBEsol": 0.481, "LAK": -0.657, "HSE06": -0.239, "r²SCAN with spin–orbit coupling": -0.597}], "agreement": {"margin": 0.05, "all methods": {"on_each_member's_sign": {"agree": 3, "disagree": 1}, "on_each_pair's_order": {"agree": 5, "disagree": 1}}, "PBEsol against r²SCAN": {"on_each_member's_sign": {"agree": 3, "disagree": 1}, "on_each_pair's_order": {"agree": 5, "disagree": 1}, "mean_difference": -0.47, "mean_absolute_difference_as_percent_of_the_mean_size": 26.3, "mean_absolute_difference_in_changes_between_members_as_percent_of_their_mean_size": 37.1}, "LAK against r²SCAN": {"on_each_member's_sign": {"agree": 4, "disagree": 0}, "on_each_pair's_order": {"agree": 6, "disagree": 0}, "mean_difference": 0.672, "mean_absolute_difference_as_percent_of_the_mean_size": 24.5, "mean_absolute_difference_in_changes_between_members_as_percent_of_their_mean_size": 35.2}, "HSE06 against r²SCAN": {"on_each_member's_sign": {"agree": 4, "disagree": 0}, "on_each_pair's_order": {"agree": 6, "disagree": 0}, "mean_difference": 0.135, "mean_absolute_difference_as_percent_of_the_mean_size": 12.6, "mean_absolute_difference_in_changes_between_members_as_percent_of_their_mean_size": 19.6}, "r²SCAN with spin–orbit coupling against r²SCAN": {"on_each_member's_sign": {"agree": 4, "disagree": 0}, "on_each_pair's_order": {"agree": 6, "disagree": 0}, "mean_difference": -0.055, "mean_absolute_difference_as_percent_of_the_mean_size": 25.1, "mean_absolute_difference_in_changes_between_members_as_percent_of_their_mean_size": 32.2}}}, {"quantity": "the transverse magnetoresistance at 295 K, in 10 T and for a path of 10 nm, in %", "methods_and_checks": ["Plane-wave PAW DFT, on perfect crystals at zero pressure, some of which may really be disordered, or stable only at another pressure or temperature. The main method is r²SCAN. Every method takes the main one's 0 K lattice. The transport is semiclassical, and the scattering isn't calculated: all states are assumed to have equal paths. It's a mean over three axes at right angles, and has no lab check."], "members": [{"member": "PdSn4 (Ccce)", "r²SCAN": 6.1, "PBEsol": 6.2, "LAK": 6.0, "HSE06": 6.2, "r²SCAN with spin–orbit coupling": 5.5}, {"member": "IrSn4 (Ccce)", "note": "In HSE06 the program warned of a possible lower state, with a gap or unpaired spins, though true metals can get that warning too. None was searched for.", "r²SCAN": 3.1, "PBEsol": 3.4, "LAK": 2.7, "HSE06": 2.9, "r²SCAN with spin–orbit coupling": 2.2}, {"member": "PtSn4 (Ccce)", "r²SCAN": 5.3, "PBEsol": 5.7, "LAK": 5.3, "HSE06": 5.5, "r²SCAN with spin–orbit coupling": 4.8}, {"member": "AuSn4 (Ccce)", "note": "In HSE06 the program warned of a possible lower state, with a gap or unpaired spins, though true metals can get that warning too. None was searched for.", "r²SCAN": 5.1, "PBEsol": 5.4, "LAK": 4.8, "HSE06": 5.1, "r²SCAN with spin–orbit coupling": 4.3}], "agreement": {"margin": 0.01, "all methods": {"on_each_member's_sign": {"agree": 4, "disagree": 0}, "on_each_pair's_order": {"agree": 6, "disagree": 0}}, "PBEsol against r²SCAN": {"on_each_member's_sign": {"agree": 4, "disagree": 0}, "on_each_pair's_order": {"agree": 6, "disagree": 0}, "mean_difference": 0.275, "mean_absolute_difference_as_percent_of_the_mean_size": 5.6, "mean_absolute_difference_in_changes_between_members_as_percent_of_their_mean_size": 9.8}, "LAK against r²SCAN": {"on_each_member's_sign": {"agree": 4, "disagree": 0}, "on_each_pair's_order": {"agree": 6, "disagree": 0}, "mean_difference": -0.2, "mean_absolute_difference_as_percent_of_the_mean_size": 4.1, "mean_absolute_difference_in_changes_between_members_as_percent_of_their_mean_size": 15.2}, "HSE06 against r²SCAN": {"on_each_member's_sign": {"agree": 4, "disagree": 0}, "on_each_pair's_order": {"agree": 6, "disagree": 0}, "mean_difference": 0.025, "mean_absolute_difference_as_percent_of_the_mean_size": 2.6, "mean_absolute_difference_in_changes_between_members_as_percent_of_their_mean_size": 14.1}, "r²SCAN with spin–orbit coupling against r²SCAN": {"on_each_member's_sign": {"agree": 4, "disagree": 0}, "on_each_pair's_order": {"agree": 6, "disagree": 0}, "mean_difference": -0.7, "mean_absolute_difference_as_percent_of_the_mean_size": 14.3, "mean_absolute_difference_in_changes_between_members_as_percent_of_their_mean_size": 15.2}}}]}